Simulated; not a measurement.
{"material": "amorphous La₀.₈Sm₀.₂O₁.₅ on 4H-SiC", "family": "amorphous insulators on GaN and silicon carbide", "design": {"channel": "4H-SiC", "host": "La", "guest": "Sm", "share": 0.2, "nitrogen": 0}, "what": "one periodic stack of partly crystallised La₀.₈Sm₀.₂O₁.₅ and 4H-SiC(0001), with two interfaces", "formula": "La27Sm7C120H24O63Si120", "method": "Quenched from the melt with the learned potential PET-MAD, and partly relaxed in r²SCAN (our DFT code) with the channel's inner planes held. The barriers use this stack's line-up, HSE06 edges for the channel, and dielectric-dependent PBE0 edges for the vibrating glass. The channel is two mirrored halves, whose backs are capped with hydrogen and face each other across a gap.", "check_against_measurements": {"summary": "Barriers for holes were compared with 18 photoemission values from three groups, mostly of simple oxides on GaN. A change of insulator within one group's values was 0.63 eV off, against 1.03 eV for predicting no change, but among the metal oxides alone it was hardly better than predicting no change. Barriers for electrons failed the same check (1.6 eV off, no better than no change), and oxynitrides, the interface's own dipole and the other properties are unchecked.", "properties": {"barrier for holes": {"bar": "missed, with an error in a change of 0.63 eV, where 0.5 was allowed and predicting no change gives 1.03", "least_change_taken_as_resolved": "0.65 eV"}}, "failed": {"barrier for electrons": "an error in a change of 1.63 eV, against a bar of 0.50 and 1.60 for predicting no change"}}, "known_limit": "Against 12 measured cases on GaN and SiC, ten of this method's conduction edges were within about 0.8 eV, as often high as low. MgO's was about 3 eV too low, and that of an oxide of Al and Ti 1.5 eV too high. So a change in the barrier for electrons between insulators was no better than predicting none. Where our DFT code holds a lanthanide's 4f shell in the core, it uses pslibrary's PAW files with an added f projector. That projector was set by agreement with VASP, so a repeat in VASP isn't wholly independent.", "caveats": ["The learned potential treated Sm as Y. DFT has Sm with its 4f shell in the core, so the edges leave out any 4f levels.", "By our own rule, a cell is partly crystallised if its cations' strongest Bragg peak is over half a perfect crystal's. Glassy ones have 0.15 to 0.4 of it, and some lie between.", "The hybrid's gaps of these glasses can miss those of real films by about 2 eV either way. Silica's is 9.9 eV against a measured 8.9 (Afanas'ev and Stesmans, 2000), and MgO's barriers on GaN are 2.3 eV for holes and 0.1 for electrons, against a measured 1.2 and 2.8 (Supardan and colleagues, 2019)."], "caution": "Some of these results are doubtful; see the notes after them.", "quench_ps": 13.8, "partly_crystallised": true, "strongest_bragg_peak_of_the_cations": 0.689, "barriers_ev": {"electrons": 0.726, "holes": 1.407}, "r2scan_gap_at_one_k_point_ev": 1.509, "largest_force_left_ev_angstrom": 0.353, "structure_from_learned_potential": {"lattice_angstrom": [[9.228, 5.328, 0.0], [-9.228, 5.328, 0.0], [0.0, 0.0, 45.955]], "sites_fractional": [["Si", 0.0085, 0.5032, 0.5965], ["Si", 0.1683, 0.8327, 0.5919], ["Si", 0.0009, 0.9974, 0.5979], ["Si", 0.167, 0.3315, 0.5981], ["Si", 0.3405, 0.6702, 0.5969], ["Si", 0.3298, 0.1633, 0.5964], ["Si", 0.502, 0.5003, 0.5983], ["Si", 0.6691, 0.8328, 0.5968], ["Si", 0.4974, 0.9987, 0.5968], ["Si", 0.6604, 0.3279, 0.5961], ["Si", 0.8366, 0.6611, 0.5969], ["Si", 0.8323, 0.1695, 0.5975], ["C", 0.1719, 0.6674, 0.5819], ["C", 0.3341, 0.0008, 0.5815], ["C", 0.1648, 0.1647, 0.5831], ["C", 0.3345, 0.4993, 0.5838], ["C", 0.5036, 0.8353, 0.5825], ["C", 0.4969, 0.332, 0.5828], ["C", 0.6697, 0.6652, 0.5834], ["C", 0.8357, 0.002, 0.5838], ["C", 0.6648, 0.1643, 0.5827], ["C", 0.8345, 0.4948, 0.5831], ["C", 0.999, 0.8314, 0.5824], ["C", 0.0019, 0.3334, 0.5831], ["Si", 0.1676, 0.6667, 0.5411], ["Si", 0.3336, 0.0002, 0.5409], ["Si", 0.166, 0.1666, 0.542], ["Si", 0.3336, 0.4996, 0.5423], ["Si", 0.5008, 0.8337, 0.5417], ["Si", 0.4992, 0.3334, 0.5419], ["Si", 0.6669, 0.6661, 0.5421], ["Si", 0.8339, 0.0007, 0.5423], ["Si", 0.6664, 0.1661, 0.5418], ["Si", 0.8332, 0.4987, 0.5419], ["Si", 0.9996, 0.8332, 0.5413], ["Si", 0.0002, 0.3331, 0.542], ["C", 0.1667, 0.5, 0.528], ["C", 0.3333, 0.8333, 0.528], ["C", 0.1667, 1.0, 0.528], ["C", 0.3333, 0.3333, 0.528], ["C", 0.5, 0.6667, 0.528], ["C", 0.5, 0.1667, 0.528], ["C", 0.6667, 0.5, 0.528], ["C", 0.8333, 0.8333, 0.528], ["C", 0.6667, 1.0, 0.528], ["C", 0.8333, 0.3333, 0.528], ["C", 0.0, 0.6667, 0.528], ["C", 0.0, 0.1667, 0.528], ["Si", 0.1667, 0.5, 0.4868], ["Si", 0.3333, 0.8333, 0.4868], ["Si", 0.1667, 1.0, 0.4868], ["Si", 0.3333, 0.3333, 0.4868], ["Si", 0.5, 0.6667, 0.4868], ["Si", 0.5, 0.1667, 0.4868], ["Si", 0.6667, 0.5, 0.4868], ["Si", 0.8333, 0.8333, 0.4868], ["Si", 0.6667, 1.0, 0.4868], ["Si", 0.8333, 0.3333, 0.4868], ["Si", 0.0, 0.6667, 0.4868], ["Si", 0.0, 0.1667, 0.4868], ["C", 0.1667, 0.6667, 0.473], ["C", 0.3333, 0.0, 0.473], ["C", 0.1667, 0.1667, 0.473], ["C", 0.3333, 0.5, 0.473], ["C", 0.5, 0.8333, 0.473], ["C", 0.5, 0.3333, 0.473], ["C", 0.6667, 0.6667, 0.473], ["C", 0.8333, 0.0, 0.473], ["C", 0.6667, 0.1667, 0.473], ["C", 0.8333, 0.5, 0.473], ["C", 0.0, 0.8333, 0.473], ["C", 0.0, 0.3333, 0.473], ["Si", 0.1667, 0.6667, 0.4319], ["Si", 0.3333, 0.0, 0.4319], ["Si", 0.1667, 0.1667, 0.4319], ["Si", 0.3333, 0.5, 0.4319], ["Si", 0.5, 0.8333, 0.4319], ["Si", 0.5, 0.3333, 0.4319], ["Si", 0.6667, 0.6667, 0.4319], ["Si", 0.8333, 0.0, 0.4319], ["Si", 0.6667, 0.1667, 0.4319], ["Si", 0.8333, 0.5, 0.4319], ["Si", 0.0, 0.8333, 0.4319], ["Si", 0.0, 0.3333, 0.4319], ["C", 1.0, 0.5, 0.4184], ["C", 0.1667, 0.8333, 0.4184], ["C", 0.0, 0.0, 0.4184], ["C", 0.1667, 0.3333, 0.4184], ["C", 0.3333, 0.6667, 0.4184], ["C", 0.3333, 0.1667, 0.4184], ["C", 0.5, 0.5, 0.4184], ["C", 0.6667, 0.8333, 0.4184], ["C", 0.5, 1.0, 0.4184], ["C", 0.6667, 0.3333, 0.4184], ["C", 0.8333, 0.6667, 0.4184], ["C", 0.8333, 0.1667, 0.4184], ["Si", 1.0, 0.5, 0.3772], ["Si", 0.1667, 0.8333, 0.3772], ["Si", 0.0, 0.0, 0.3772], ["Si", 0.1667, 0.3333, 0.3772], ["Si", 0.3333, 0.6667, 0.3772], ["Si", 0.3333, 0.1667, 0.3772], ["Si", 0.5, 0.5, 0.3772], ["Si", 0.6667, 0.8333, 0.3772], ["Si", 0.5, 1.0, 0.3772], ["Si", 0.6667, 0.3333, 0.3772], ["Si", 0.8333, 0.6667, 0.3772], ["Si", 0.8333, 0.1667, 0.3772], ["C", 0.1667, 0.6667, 0.3634], ["C", 0.3333, 0.0, 0.3634], ["C", 0.1667, 0.1667, 0.3634], ["C", 0.3333, 0.5, 0.3634], ["C", 0.5, 0.8333, 0.3634], ["C", 0.5, 0.3333, 0.3634], ["C", 0.6667, 0.6667, 0.3634], ["C", 0.8333, 0.0, 0.3634], ["C", 0.6667, 0.1667, 0.3634], ["C", 0.8333, 0.5, 0.3634], ["C", 0.0, 0.8333, 0.3634], ["C", 0.0, 0.3333, 0.3634], ["H", 0.1667, 0.6667, 0.3402], ["H", 0.3333, 0.0, 0.3402], ["H", 0.1667, 0.1667, 0.3402], ["H", 0.3333, 0.5, 0.3402], ["H", 0.5, 0.8333, 0.3402], ["H", 0.5, 0.3333, 0.3402], ["H", 0.6667, 0.6667, 0.3402], ["H", 0.8333, 0.0, 0.3402], ["H", 0.6667, 0.1667, 0.3402], ["H", 0.8333, 0.5, 0.3402], ["H", 0.0, 0.8333, 0.3402], ["H", 0.0, 0.3333, 0.3402], ["Si", 0.004, 0.5058, 0.9997], ["Si", 0.1692, 0.8365, 0.0001], ["Si", 0.0014, 0.9983, 0.9995], ["Si", 0.1677, 0.3339, 0.9988], ["Si", 0.336, 0.6735, 0.9983], ["Si", 0.3322, 0.168, 0.0032], ["Si", 0.4978, 0.502, 0.9993], ["Si", 0.6669, 0.8337, 0.9985], ["Si", 0.4982, 0.0094, 0.0006], ["Si", 0.668, 0.339, 0.9998], ["Si", 0.834, 0.6697, 0.9997], ["Si", 0.8321, 0.168, 0.9979], ["C", 0.1703, 0.6707, 0.0137], ["C", 0.3321, 0.0023, 0.0154], ["C", 0.1648, 0.1678, 0.014], ["C", 0.3324, 0.5032, 0.0128], ["C", 0.5022, 0.8398, 0.0126], ["C", 0.5007, 0.3373, 0.0139], ["C", 0.6653, 0.6675, 0.0133], ["C", 0.8338, 0.0014, 0.0124], ["C", 0.6688, 0.1718, 0.0134], ["C", 0.835, 0.5034, 0.0137], ["C", 0.0009, 0.8339, 0.014], ["C", 0.0001, 0.334, 0.0125], ["Si", 0.1675, 0.6672, 0.0545], ["Si", 0.3329, 0.0002, 0.0556], ["Si", 0.1663, 0.1668, 0.055], ["Si", 0.333, 0.5008, 0.0542], ["Si", 0.5004, 0.8343, 0.0541], ["Si", 0.5, 0.3339, 0.055], ["Si", 0.6663, 0.6669, 0.0544], ["Si", 0.8332, 0.0002, 0.054], ["Si", 0.6677, 0.1677, 0.0545], ["Si", 0.8337, 0.5006, 0.0545], ["Si", 0.9999, 0.8331, 0.0547], ["Si", 0.9999, 0.3332, 0.054], ["C", 0.1667, 0.5, 0.0684], ["C", 0.3333, 0.8333, 0.0684], ["C", 0.1667, 1.0, 0.0684], ["C", 0.3333, 0.3333, 0.0684], ["C", 0.5, 0.6667, 0.0684], ["C", 0.5, 0.1667, 0.0684], ["C", 0.6667, 0.5, 0.0684], ["C", 0.8333, 0.8333, 0.0684], ["C", 0.6667, 1.0, 0.0684], ["C", 0.8333, 0.3333, 0.0684], ["C", 0.0, 0.6667, 0.0684], ["C", 0.0, 0.1667, 0.0684], ["Si", 0.1667, 0.5, 0.1096], ["Si", 0.3333, 0.8333, 0.1096], ["Si", 0.1667, 1.0, 0.1096], ["Si", 0.3333, 0.3333, 0.1096], ["Si", 0.5, 0.6667, 0.1096], ["Si", 0.5, 0.1667, 0.1096], ["Si", 0.6667, 0.5, 0.1096], ["Si", 0.8333, 0.8333, 0.1096], ["Si", 0.6667, 1.0, 0.1096], ["Si", 0.8333, 0.3333, 0.1096], ["Si", 0.0, 0.6667, 0.1096], ["Si", 0.0, 0.1667, 0.1096], ["C", 0.1667, 0.6667, 0.1233], ["C", 0.3333, 0.0, 0.1233], ["C", 0.1667, 0.1667, 0.1233], ["C", 0.3333, 0.5, 0.1233], ["C", 0.5, 0.8333, 0.1233], ["C", 0.5, 0.3333, 0.1233], ["C", 0.6667, 0.6667, 0.1233], ["C", 0.8333, 0.0, 0.1233], ["C", 0.6667, 0.1667, 0.1233], ["C", 0.8333, 0.5, 0.1233], ["C", 0.0, 0.8333, 0.1233], ["C", 0.0, 0.3333, 0.1233], ["Si", 0.1667, 0.6667, 0.1644], ["Si", 0.3333, 0.0, 0.1644], ["Si", 0.1667, 0.1667, 0.1644], ["Si", 0.3333, 0.5, 0.1644], ["Si", 0.5, 0.8333, 0.1644], ["Si", 0.5, 0.3333, 0.1644], ["Si", 0.6667, 0.6667, 0.1644], ["Si", 0.8333, 0.0, 0.1644], ["Si", 0.6667, 0.1667, 0.1644], ["Si", 0.8333, 0.5, 0.1644], ["Si", 0.0, 0.8333, 0.1644], ["Si", 0.0, 0.3333, 0.1644], ["C", 1.0, 0.5, 0.178], ["C", 0.1667, 0.8333, 0.178], ["C", 0.0, 0.0, 0.178], ["C", 0.1667, 0.3333, 0.178], ["C", 0.3333, 0.6667, 0.178], ["C", 0.3333, 0.1667, 0.178], ["C", 0.5, 0.5, 0.178], ["C", 0.6667, 0.8333, 0.178], ["C", 0.5, 1.0, 0.178], ["C", 0.6667, 0.3333, 0.178], ["C", 0.8333, 0.6667, 0.178], ["C", 0.8333, 0.1667, 0.178], ["Si", 1.0, 0.5, 0.2192], ["Si", 0.1667, 0.8333, 0.2192], ["Si", 0.0, 0.0, 0.2192], ["Si", 0.1667, 0.3333, 0.2192], ["Si", 0.3333, 0.6667, 0.2192], ["Si", 0.3333, 0.1667, 0.2192], ["Si", 0.5, 0.5, 0.2192], ["Si", 0.6667, 0.8333, 0.2192], ["Si", 0.5, 1.0, 0.2192], ["Si", 0.6667, 0.3333, 0.2192], ["Si", 0.8333, 0.6667, 0.2192], ["Si", 0.8333, 0.1667, 0.2192], ["C", 0.1667, 0.6667, 0.2329], ["C", 0.3333, 0.0, 0.2329], ["C", 0.1667, 0.1667, 0.2329], ["C", 0.3333, 0.5, 0.2329], ["C", 0.5, 0.8333, 0.2329], ["C", 0.5, 0.3333, 0.2329], ["C", 0.6667, 0.6667, 0.2329], ["C", 0.8333, 0.0, 0.2329], ["C", 0.6667, 0.1667, 0.2329], ["C", 0.8333, 0.5, 0.2329], ["C", 0.0, 0.8333, 0.2329], ["C", 0.0, 0.3333, 0.2329], ["H", 0.1667, 0.6667, 0.2562], ["H", 0.3333, 0.0, 0.2562], ["H", 0.1667, 0.1667, 0.2562], ["H", 0.3333, 0.5, 0.2562], ["H", 0.5, 0.8333, 0.2562], ["H", 0.5, 0.3333, 0.2562], ["H", 0.6667, 0.6667, 0.2562], ["H", 0.8333, 0.0, 0.2562], ["H", 0.6667, 0.1667, 0.2562], ["H", 0.8333, 0.5, 0.2562], ["H", 0.0, 0.8333, 0.2562], ["H", 0.0, 0.3333, 0.2562], ["O", 0.3518, 0.0843, 0.6913], ["O", 0.2443, 0.5245, 0.7245], ["Sm", 0.0205, 0.3366, 0.8623], ["La", 0.4443, 0.5095, 0.7411], ["O", 0.7195, 0.4573, 0.6877], ["O", 0.2792, 0.7613, 0.6838], ["La", 0.4397, 0.463, 0.858], ["O", 0.5161, 0.6524, 0.693], ["O", 0.6704, 0.8306, 0.632], ["O", 0.6624, 0.8257, 0.9627], ["O", 0.9756, 0.2667, 0.8165], ["O", 0.7649, 0.9113, 0.8126], ["O", 0.6445, 0.317, 0.6315], ["O", 0.6604, 0.3448, 0.9645], ["La", 0.5503, 0.922, 0.9333], ["La", 0.4395, 0.2309, 0.9357], ["La", 0.0307, 0.8228, 0.9298], ["O", 0.0041, 0.8206, 0.695], ["O", 0.6735, 0.6515, 0.8504], ["O", 0.5116, 0.7571, 0.7647], ["O", 0.4851, 0.029, 0.9658], ["La", 0.5834, 0.1837, 0.7366], ["La", 0.8485, 0.3705, 0.7975], ["O", 0.4748, 0.7136, 0.9045], ["Sm", 0.8415, 0.3951, 0.6571], ["O", 0.8257, 0.1653, 0.9619], ["La", 0.3808, 0.2209, 0.7951], ["O", 0.0322, 0.5201, 0.6317], ["O", 0.7944, 0.9554, 0.6859], ["La", 0.5439, 0.9362, 0.7996], ["La", 0.744, 0.7159, 0.6671], ["O", 0.0111, 0.9959, 0.9643], ["O", 0.0089, 0.5138, 0.9648], ["La", 0.9924, 0.1367, 0.928], ["O", 0.4564, 0.4328, 0.9087], ["La", 0.7322, 0.8949, 0.734], ["O", 0.8391, 0.1078, 0.7592], ["O", 0.0036, 0.9872, 0.6334], ["La", 0.8508, 0.3844, 0.9303], ["O", 0.8352, 0.8561, 0.9091], ["La", 0.8688, 0.6142, 0.8621], ["O", 0.8184, 0.5749, 0.9106], ["La", 0.1816, 0.0644, 0.7289], ["La", 0.8882, 0.6153, 0.7279], ["O", 0.098, 0.7904, 0.8735], ["O", 0.3893, 0.9834, 0.8887], ["La", 0.3215, 0.7741, 0.7338], ["O", 0.4841, 0.4662, 0.7999], ["O", 0.3476, 0.683, 0.9627], ["La", 0.19, 0.9021, 0.6598], ["O", 0.6058, 0.1892, 0.7945], ["O", 0.4474, 0.2919, 0.7413], ["La", 0.2369, 0.5241, 0.6694], ["La", 0.1172, 0.8247, 0.7936], ["O", 0.2519, 0.5082, 0.8552], ["O", 0.8488, 0.1325, 0.884], ["O", 0.6206, 0.2134, 0.9123], ["O", 0.4909, 0.495, 0.9636], ["O", 0.4308, 0.2322, 0.8493], ["O", 0.3508, 0.6818, 0.6318], ["La", 0.6076, 0.1648, 0.8653], ["O", 0.8526, 0.6542, 0.6319], ["O", 0.1807, 0.848, 0.9652], ["Sm", 0.9775, 0.1416, 0.6628], ["O", 0.9728, 0.9003, 0.7648], ["O", 0.8335, 0.6778, 0.9644], ["O", 0.1615, 0.3249, 0.6336], ["O", 0.5612, 0.9702, 0.7182], ["O", 0.0925, 0.674, 0.7552], ["O", 0.3341, 0.9932, 0.7613], ["O", 0.4786, 0.9954, 0.6318], ["O", 0.9738, 0.3451, 0.6855], ["Sm", 0.3046, 0.5071, 0.9321], ["O", 0.7019, 0.6475, 0.7447], ["La", 0.4685, 0.3087, 0.6658], ["O", 0.0884, 0.391, 0.9096], ["La", 0.7511, 0.898, 0.8648], ["O", 0.5639, 0.9304, 0.8507], ["O", 0.5075, 0.4993, 0.6337], ["O", 0.1742, 0.3242, 0.9633], ["La", 0.7083, 0.68, 0.7962], ["La", 0.0281, 0.315, 0.7334], ["O", 0.3198, 0.1464, 0.6316], ["Sm", 0.2309, 0.0314, 0.8666], ["O", 0.8832, 0.6123, 0.8084], ["La", 0.5401, 0.8883, 0.6673], ["O", 0.1449, 0.0441, 0.8215], ["O", 0.8498, 0.3906, 0.8555], ["O", 0.173, 0.2268, 0.7646], ["O", 0.1325, 0.2102, 0.6994], ["La", 0.3182, 0.7558, 0.8663], ["O", 0.8311, 0.1846, 0.6331], ["Sm", 0.984, 0.0851, 0.7935], ["Sm", 0.6663, 0.645, 0.9313], ["O", 0.8257, 0.3769, 0.7471], ["O", 0.3131, 0.8395, 0.8199], ["O", 0.1781, 0.094, 0.9073]]}, "structure_after_r2scan": {"lattice_angstrom": [[9.228, 5.328, 0.0], [-9.228, 5.328, 0.0], [0.0, 0.0, 45.955]], "sites_fractional": [["Si", 0.0067, 0.502, 0.5966], ["Si", 0.1669, 0.8307, 0.5864], ["Si", 0.001, 0.9961, 0.5974], ["Si", 0.165, 0.3288, 0.5983], ["Si", 0.3409, 0.6688, 0.5972], ["Si", 0.3276, 0.1623, 0.5962], ["Si", 0.5009, 0.4984, 0.597], ["Si", 0.6675, 0.8309, 0.5965], ["Si", 0.4973, 0.9977, 0.596], ["Si", 0.6581, 0.3264, 0.5959], ["Si", 0.8335, 0.6579, 0.5973], ["Si", 0.8293, 0.1667, 0.5974], ["C", 0.1716, 0.6662, 0.582], ["C", 0.3325, 0.9989, 0.5813], ["C", 0.1636, 0.1636, 0.5828], ["C", 0.3323, 0.4977, 0.5838], ["C", 0.5025, 0.8337, 0.5824], ["C", 0.4952, 0.3298, 0.5823], ["C", 0.6694, 0.6646, 0.583], ["C", 0.8348, 0.0, 0.5839], ["C", 0.6634, 0.1634, 0.5824], ["C", 0.8333, 0.4938, 0.5832], ["C", 0.9977, 0.8283, 0.5825], ["C", 0.0002, 0.332, 0.5835], ["Si", 0.1677, 0.6657, 0.5405], ["Si", 0.334, 0.0008, 0.5402], ["Si", 0.166, 0.1671, 0.542], ["Si", 0.3333, 0.4993, 0.5424], ["Si", 0.5011, 0.8333, 0.5417], ["Si", 0.4986, 0.333, 0.5417], ["Si", 0.6668, 0.6657, 0.5421], ["Si", 0.8338, 0.0008, 0.5424], ["Si", 0.6666, 0.1659, 0.5417], ["Si", 0.8325, 0.4979, 0.5421], ["Si", 0.9985, 0.8326, 0.5407], ["Si", 0.9996, 0.3325, 0.5423], ["C", 0.1667, 0.5, 0.528], ["C", 0.3333, 0.8333, 0.528], ["C", 0.1667, 1.0, 0.528], ["C", 0.3333, 0.3333, 0.528], ["C", 0.5, 0.6667, 0.528], ["C", 0.5, 0.1667, 0.528], ["C", 0.6667, 0.5, 0.528], ["C", 0.8333, 0.8333, 0.528], ["C", 0.6667, 1.0, 0.528], ["C", 0.8333, 0.3333, 0.528], ["C", 0.0, 0.6667, 0.528], ["C", 0.0, 0.1667, 0.528], ["Si", 0.1667, 0.5, 0.4868], ["Si", 0.3333, 0.8333, 0.4868], ["Si", 0.1667, 1.0, 0.4868], ["Si", 0.3333, 0.3333, 0.4868], ["Si", 0.5, 0.6667, 0.4868], ["Si", 0.5, 0.1667, 0.4868], ["Si", 0.6667, 0.5, 0.4868], ["Si", 0.8333, 0.8333, 0.4868], ["Si", 0.6667, 1.0, 0.4868], ["Si", 0.8333, 0.3333, 0.4868], ["Si", 0.0, 0.6667, 0.4868], ["Si", 0.0, 0.1667, 0.4868], ["C", 0.1667, 0.6667, 0.473], ["C", 0.3333, 0.0, 0.473], ["C", 0.1667, 0.1667, 0.473], ["C", 0.3333, 0.5, 0.473], ["C", 0.5, 0.8333, 0.473], ["C", 0.5, 0.3333, 0.473], ["C", 0.6667, 0.6667, 0.473], ["C", 0.8333, 0.0, 0.473], ["C", 0.6667, 0.1667, 0.473], ["C", 0.8333, 0.5, 0.473], ["C", 0.0, 0.8333, 0.473], ["C", 0.0, 0.3333, 0.473], ["Si", 0.1667, 0.6667, 0.4319], ["Si", 0.3333, 0.0, 0.4319], ["Si", 0.1667, 0.1667, 0.4319], ["Si", 0.3333, 0.5, 0.4319], ["Si", 0.5, 0.8333, 0.4319], ["Si", 0.5, 0.3333, 0.4319], ["Si", 0.6667, 0.6667, 0.4319], ["Si", 0.8333, 0.0, 0.4319], ["Si", 0.6667, 0.1667, 0.4319], ["Si", 0.8333, 0.5, 0.4319], ["Si", 0.0, 0.8333, 0.4319], ["Si", 0.0, 0.3333, 0.4319], ["C", 1.0, 0.5, 0.4184], ["C", 0.1667, 0.8333, 0.4184], ["C", 0.0, 0.0, 0.4184], ["C", 0.1667, 0.3333, 0.4184], ["C", 0.3333, 0.6667, 0.4184], ["C", 0.3333, 0.1667, 0.4184], ["C", 0.5, 0.5, 0.4184], ["C", 0.6667, 0.8333, 0.4184], ["C", 0.5, 1.0, 0.4184], ["C", 0.6667, 0.3333, 0.4184], ["C", 0.8333, 0.6667, 0.4184], ["C", 0.8333, 0.1667, 0.4184], ["Si", 1.0, 0.5, 0.3772], ["Si", 0.1667, 0.8333, 0.3772], ["Si", 0.0, 0.0, 0.3772], ["Si", 0.1667, 0.3333, 0.3772], ["Si", 0.3333, 0.6667, 0.3772], ["Si", 0.3333, 0.1667, 0.3772], ["Si", 0.5, 0.5, 0.3772], ["Si", 0.6667, 0.8333, 0.3772], ["Si", 0.5, 1.0, 0.3772], ["Si", 0.6667, 0.3333, 0.3772], ["Si", 0.8333, 0.6667, 0.3772], ["Si", 0.8333, 0.1667, 0.3772], ["C", 0.1667, 0.6667, 0.3634], ["C", 0.3333, 0.0, 0.3634], ["C", 0.1667, 0.1667, 0.3634], ["C", 0.3333, 0.5, 0.3634], ["C", 0.5, 0.8333, 0.3634], ["C", 0.5, 0.3333, 0.3634], ["C", 0.6667, 0.6667, 0.3634], ["C", 0.8333, 0.0, 0.3634], ["C", 0.6667, 0.1667, 0.3634], ["C", 0.8333, 0.5, 0.3634], ["C", 0.0, 0.8333, 0.3634], ["C", 0.0, 0.3333, 0.3634], ["H", 0.1667, 0.6667, 0.3402], ["H", 0.3333, 0.0, 0.3402], ["H", 0.1667, 0.1667, 0.3402], ["H", 0.3333, 0.5, 0.3402], ["H", 0.5, 0.8333, 0.3402], ["H", 0.5, 0.3333, 0.3402], ["H", 0.6667, 0.6667, 0.3402], ["H", 0.8333, 0.0, 0.3402], ["H", 0.6667, 0.1667, 0.3402], ["H", 0.8333, 0.5, 0.3402], ["H", 0.0, 0.8333, 0.3402], ["H", 0.0, 0.3333, 0.3402], ["Si", 0.0033, 0.5067, 0.9992], ["Si", 0.1694, 0.8359, 0.0012], ["Si", 1.0, 0.9951, 0.0003], ["Si", 0.1678, 0.3342, 0.9987], ["Si", 0.3342, 0.6719, 0.9976], ["Si", 0.3311, 0.1667, 0.01], ["Si", 0.4968, 0.5028, 0.9991], ["Si", 0.6668, 0.8358, 0.9977], ["Si", 0.5007, 0.0111, 0.0012], ["Si", 0.6695, 0.3386, 0.0001], ["Si", 0.8333, 0.6692, 0.0002], ["Si", 0.833, 0.1687, 0.9985], ["C", 0.17, 0.6698, 0.0137], ["C", 0.333, 0.0019, 0.0162], ["C", 0.164, 0.1668, 0.0142], ["C", 0.3321, 0.5032, 0.0127], ["C", 0.501, 0.8393, 0.012], ["C", 0.4994, 0.3361, 0.0136], ["C", 0.6645, 0.6681, 0.013], ["C", 0.8341, 0.0011, 0.0124], ["C", 0.6699, 0.1723, 0.0139], ["C", 0.8344, 0.5033, 0.0138], ["C", 0.0009, 0.8326, 0.0146], ["C", 0.0012, 0.3354, 0.0123], ["Si", 0.1671, 0.6665, 0.0544], ["Si", 0.333, 0.9991, 0.0566], ["Si", 0.1651, 0.1665, 0.0559], ["Si", 0.3327, 0.5015, 0.054], ["Si", 0.5005, 0.8341, 0.0538], ["Si", 0.5007, 0.3345, 0.0558], ["Si", 0.6659, 0.6674, 0.0541], ["Si", 0.8326, 0.9995, 0.0539], ["Si", 0.6685, 0.1679, 0.0547], ["Si", 0.8341, 0.5005, 0.0545], ["Si", 0.9994, 0.8322, 0.055], ["Si", 0.0002, 0.334, 0.0538], ["C", 0.1667, 0.5, 0.0684], ["C", 0.3333, 0.8333, 0.0684], ["C", 0.1667, 1.0, 0.0684], ["C", 0.3333, 0.3333, 0.0684], ["C", 0.5, 0.6667, 0.0684], ["C", 0.5, 0.1667, 0.0684], ["C", 0.6667, 0.5, 0.0684], ["C", 0.8333, 0.8333, 0.0684], ["C", 0.6667, 1.0, 0.0684], ["C", 0.8333, 0.3333, 0.0684], ["C", 0.0, 0.6667, 0.0684], ["C", 0.0, 0.1667, 0.0684], ["Si", 0.1667, 0.5, 0.1096], ["Si", 0.3333, 0.8333, 0.1096], ["Si", 0.1667, 1.0, 0.1096], ["Si", 0.3333, 0.3333, 0.1096], ["Si", 0.5, 0.6667, 0.1096], ["Si", 0.5, 0.1667, 0.1096], ["Si", 0.6667, 0.5, 0.1096], ["Si", 0.8333, 0.8333, 0.1096], ["Si", 0.6667, 1.0, 0.1096], ["Si", 0.8333, 0.3333, 0.1096], ["Si", 0.0, 0.6667, 0.1096], ["Si", 0.0, 0.1667, 0.1096], ["C", 0.1667, 0.6667, 0.1233], ["C", 0.3333, 0.0, 0.1233], ["C", 0.1667, 0.1667, 0.1233], ["C", 0.3333, 0.5, 0.1233], ["C", 0.5, 0.8333, 0.1233], ["C", 0.5, 0.3333, 0.1233], ["C", 0.6667, 0.6667, 0.1233], ["C", 0.8333, 0.0, 0.1233], ["C", 0.6667, 0.1667, 0.1233], ["C", 0.8333, 0.5, 0.1233], ["C", 0.0, 0.8333, 0.1233], ["C", 0.0, 0.3333, 0.1233], ["Si", 0.1667, 0.6667, 0.1644], ["Si", 0.3333, 0.0, 0.1644], ["Si", 0.1667, 0.1667, 0.1644], ["Si", 0.3333, 0.5, 0.1644], ["Si", 0.5, 0.8333, 0.1644], ["Si", 0.5, 0.3333, 0.1644], ["Si", 0.6667, 0.6667, 0.1644], ["Si", 0.8333, 0.0, 0.1644], ["Si", 0.6667, 0.1667, 0.1644], ["Si", 0.8333, 0.5, 0.1644], ["Si", 0.0, 0.8333, 0.1644], ["Si", 0.0, 0.3333, 0.1644], ["C", 1.0, 0.5, 0.178], ["C", 0.1667, 0.8333, 0.178], ["C", 0.0, 0.0, 0.178], ["C", 0.1667, 0.3333, 0.178], ["C", 0.3333, 0.6667, 0.178], ["C", 0.3333, 0.1667, 0.178], ["C", 0.5, 0.5, 0.178], ["C", 0.6667, 0.8333, 0.178], ["C", 0.5, 1.0, 0.178], ["C", 0.6667, 0.3333, 0.178], ["C", 0.8333, 0.6667, 0.178], ["C", 0.8333, 0.1667, 0.178], ["Si", 1.0, 0.5, 0.2192], ["Si", 0.1667, 0.8333, 0.2192], ["Si", 0.0, 0.0, 0.2192], ["Si", 0.1667, 0.3333, 0.2192], ["Si", 0.3333, 0.6667, 0.2192], ["Si", 0.3333, 0.1667, 0.2192], ["Si", 0.5, 0.5, 0.2192], ["Si", 0.6667, 0.8333, 0.2192], ["Si", 0.5, 1.0, 0.2192], ["Si", 0.6667, 0.3333, 0.2192], ["Si", 0.8333, 0.6667, 0.2192], ["Si", 0.8333, 0.1667, 0.2192], ["C", 0.1667, 0.6667, 0.2329], ["C", 0.3333, 0.0, 0.2329], ["C", 0.1667, 0.1667, 0.2329], ["C", 0.3333, 0.5, 0.2329], ["C", 0.5, 0.8333, 0.2329], ["C", 0.5, 0.3333, 0.2329], ["C", 0.6667, 0.6667, 0.2329], ["C", 0.8333, 0.0, 0.2329], ["C", 0.6667, 0.1667, 0.2329], ["C", 0.8333, 0.5, 0.2329], ["C", 0.0, 0.8333, 0.2329], ["C", 0.0, 0.3333, 0.2329], ["H", 0.1667, 0.6667, 0.2562], ["H", 0.3333, 0.0, 0.2562], ["H", 0.1667, 0.1667, 0.2562], ["H", 0.3333, 0.5, 0.2562], ["H", 0.5, 0.8333, 0.2562], ["H", 0.5, 0.3333, 0.2562], ["H", 0.6667, 0.6667, 0.2562], ["H", 0.8333, 0.0, 0.2562], ["H", 0.6667, 0.1667, 0.2562], ["H", 0.8333, 0.5, 0.2562], ["H", 0.0, 0.8333, 0.2562], ["H", 0.0, 0.3333, 0.2562], ["O", 0.3456, 0.0752, 0.6915], ["O", 0.2457, 0.521, 0.7256], ["Sm", 0.0123, 0.3216, 0.8649], ["La", 0.4387, 0.491, 0.7413], ["O", 0.6958, 0.4083, 0.6915], ["O", 0.2913, 0.7585, 0.6848], ["La", 0.4409, 0.4501, 0.8575], ["O", 0.4679, 0.5302, 0.6891], ["O", 0.6648, 0.8263, 0.6318], ["O", 0.6626, 0.8324, 0.9618], ["O", 0.9893, 0.274, 0.8173], ["O", 0.7609, 0.8994, 0.8144], ["O", 0.6402, 0.3166, 0.6311], ["O", 0.6594, 0.3468, 0.9651], ["La", 0.5198, 0.9124, 0.9326], ["La", 0.4343, 0.2307, 0.9367], ["La", 0.0324, 0.8086, 0.9328], ["O", 0.0236, 0.817, 0.697], ["O", 0.6714, 0.6405, 0.8507], ["O", 0.5251, 0.7549, 0.7621], ["O", 0.4867, 0.0385, 0.9669], ["La", 0.6014, 0.2024, 0.7286], ["La", 0.8471, 0.3612, 0.798], ["O", 0.5142, 0.7282, 0.9026], ["Sm", 0.8402, 0.3873, 0.6571], ["O", 0.8269, 0.1668, 0.9628], ["La", 0.3916, 0.208, 0.796], ["O", 0.0358, 0.5255, 0.6316], ["O", 0.7652, 0.9148, 0.685], ["La", 0.5557, 0.938, 0.7975], ["La", 0.7064, 0.6829, 0.6656], ["O", 0.0138, 0.9886, 0.9654], ["O", 0.0069, 0.5201, 0.9643], ["La", 0.9762, 0.1146, 0.9296], ["O", 0.4606, 0.4283, 0.9083], ["La", 0.7471, 0.9004, 0.7347], ["O", 0.8281, 0.1058, 0.7632], ["O", 0.0061, 0.9791, 0.6325], ["La", 0.8413, 0.3709, 0.9314], ["O", 0.8601, 0.857, 0.9065], ["La", 0.8673, 0.6083, 0.8616], ["O", 0.839, 0.5779, 0.9108], ["La", 0.1825, 0.0496, 0.7317], ["La", 0.894, 0.6178, 0.7296], ["O", 0.1088, 0.7771, 0.8567], ["O", 0.3645, 0.9407, 0.8918], ["La", 0.3258, 0.7732, 0.7359], ["O", 0.4864, 0.4558, 0.802], ["O", 0.3429, 0.6774, 0.9616], ["La", 0.1882, 0.8957, 0.6607], ["O", 0.6104, 0.1854, 0.806], ["O", 0.4483, 0.276, 0.744], ["La", 0.2374, 0.5162, 0.6697], ["La", 0.1216, 0.8092, 0.7977], ["O", 0.255, 0.4954, 0.8683], ["O", 0.8255, 0.1148, 0.8856], ["O", 0.6, 0.2026, 0.9125], ["O", 0.4876, 0.4913, 0.9636], ["O", 0.4276, 0.2216, 0.8526], ["O", 0.35, 0.6814, 0.6322], ["La", 0.6092, 0.1607, 0.8645], ["O", 0.8466, 0.651, 0.6325], ["O", 0.1937, 0.8564, 0.9666], ["Sm", 0.9633, 0.1191, 0.6633], ["O", 0.9669, 0.8867, 0.7658], ["O", 0.8354, 0.6807, 0.965], ["O", 0.1583, 0.3175, 0.634], ["O", 0.5676, 0.9734, 0.717], ["O", 0.0948, 0.675, 0.7559], ["O", 0.3378, 0.9843, 0.7663], ["O", 0.4742, 0.9966, 0.6308], ["O", 0.9772, 0.3358, 0.6863], ["Sm", 0.2927, 0.4935, 0.9292], ["O", 0.6981, 0.6435, 0.7418], ["La", 0.4589, 0.3076, 0.6656], ["O", 0.0582, 0.3629, 0.9139], ["La", 0.7279, 0.8783, 0.8668], ["O", 0.5548, 0.9308, 0.8488], ["O", 0.5102, 0.4999, 0.6322], ["O", 0.1758, 0.3161, 0.9636], ["La", 0.7056, 0.6732, 0.7955], ["La", 0.0297, 0.3104, 0.735], ["O", 0.3144, 0.1402, 0.6312], ["Sm", 0.2253, 0.0212, 0.8689], ["O", 0.8742, 0.5981, 0.8077], ["La", 0.5357, 0.8961, 0.6659], ["O", 0.1581, 0.0416, 0.8213], ["O", 0.8457, 0.3827, 0.8571], ["O", 0.1747, 0.2245, 0.7649], ["O", 0.0818, 0.1595, 0.7053], ["La", 0.3184, 0.7438, 0.8612], ["O", 0.8211, 0.1759, 0.6332], ["Sm", 0.9882, 0.08, 0.7957], ["Sm", 0.6643, 0.6468, 0.9302], ["O", 0.8269, 0.3761, 0.7481], ["O", 0.3183, 0.7794, 0.8123], ["O", 0.1827, 0.0945, 0.9108]]}, "definitions": "The barrier for holes is the channel's valence edge less the insulator's, and that for electrons is the insulator's conduction edge less the channel's. By our own rule, the glass's valence edge passes over one filled level for every 20 anions, which in oxides usually puts it 0.2 to 0.7 eV under the highest, and with nitrogen can put it further. Its conduction edge passes over up to as many empty levels that are spread over fewer than ten atoms.", "notes_on_the_results": {"caveats": ["Half or more of this design's stacks partly crystallised, so its mean barriers aren't those of a wholly amorphous insulator."]}, "run_times": ["r²SCAN and HSE06 on the channel's crystal in our DFT code (8 atoms): 8 s on 16 vCPUs (Intel Xeon).", "melt, quench and vibrations of the glass with PET-MAD, 6 runs (90 atoms): 1,674 to 1,742 s each on 4 vCPUs (AMD EPYC).", "r²SCAN relaxation of the glass in our DFT code, 6 runs (90 atoms): 443 to 1,576 s each on 16 vCPUs (AMD EPYC, Intel Xeon).", "levels of the glass in our DFT code, once with HSE06 and twice with dielectric-dependent PBE0, 6 runs (90 atoms): 306 to 807 s each on 16 vCPUs (AMD EPYC, Intel Xeon).", "melt and quench of the insulator on the channel with PET-MAD, 10 runs (265 atoms): 685 to 6,556 s each on 16 vCPUs (AMD EPYC, Intel Xeon).", "r²SCAN relaxation of the stack in our DFT code, 10 runs (361 atoms): 287 to 1,884 s each on 16 vCPUs (AMD EPYC, Intel Xeon)."]}